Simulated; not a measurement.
{"subject": "Segregation of Sn in place of Al to the Σ3 (112)[1-10] symmetric tilt boundary of IrAl (CsCl type)", "series": ["Guests in place of Al at the Σ3 (112)[1-10] symmetric tilt boundary of IrAl (CsCl type), in which the guest changes", "Sn in place of Al at the grain boundaries of IrAl (CsCl type), in which the boundary changes"], "method": "Plane-wave PAW r²SCAN, at a cutoff of 570 eV, with no spin–orbit coupling, zero-point energy or entropy. The periodic cell has 160 sites and one guest for every 0.88 nm² of the boundary, 9.9 Å from its images. Its size is fixed, and its second boundary, whose atoms are held, is 12.4 Å away. The learned potential PET-MAD proposed forms at the boundary from 30 starts. r²SCAN relaxed 3 of those forms, mostly the likeliest to be lowest. The perfect crystal, in a cell of 128 sites, was searched likewise. Throughout, the perfect crystal included, the guest replaces one Al atom. It may prefer another sort of site, which isn't compared here. A guest beside a vacancy wasn't tried, and a large one may lie lower there. Relaxations ran to 0.015 eV/Å, looser than the program's default, on 4 k-points with a Gaussian smearing of 0.25 eV. Each energy is a single point on 27 k-points, at a smearing of 0.15 eV, with a search for lower electronic states, extrapolated to no smearing. In those the program solves a few k-points and interpolates to the rest, which isn't its default, and the search's trials take a coarser mesh. The other cells' meshes are about as dense. The other methods are such single points on r²SCAN's lowest structures, scaled to their own volume of IrAl: PBEsol (330 eV, lengths × 0.9984) and RPBE (330 eV, lengths × 1.0128). Neighbours are an element's atoms up to 1.25 times as far as its nearest. A segregation energy is a form's energy less that of the guest's lowest form in the perfect crystal, so a negative one means that the boundary binds it. Whether the guest would dissolve or precipitate isn't tested.", "known_errors": "In our tests on 6 cases in conducting compounds, twice the area moved the lowest segregation energy by 0.03 eV on average (3% of the mean size, and at most 0.05 eV), and the change in the work of separation by 0.02 eV on average (2% of the mean size, and at most 0.03 eV). Harder searches on other potentials found a form over 0.05 eV lower, in the bulk or at the boundary, in 1 of 20 random cases, and on the faces in 1 of 20. The wider cells were of NiAl, RuAl and TiN, the searches were in those, ZrN and TaN, and neither had a silicide or an antisite. Perfect IrAl is barely stable against vacancies, and in r²SCAN slightly unstable. ", "lab_check": "Too few measurements could be compared to pass or fail our segregation energies in conducting compounds. Against the only one, a loosely measured free energy in NiAl, r²SCAN bound the guest too strongly, by 438% of the measured size.", "clean_boundary": {"method": "r²SCAN", "crystal": "CsCl type", "sigma": 3, "disorientation_deg": 60.0, "energy_J_m2": 0.603, "excess_volume_A": 0.17, "work_of_separation_J_m2": 4.16, "roomiest_hole_radius_A": 1.9, "roomiest_hole_radius_in_the_bulk_A": 1.67, "repeat_in_coincidence_cells": 1, "found_by": "A search of 1,282 trials on interatomic potentials, ranked by the learned PET-MAD, varied the grains' slide, the boundary's number of atoms and its repeat, at the crystal's composition. r²SCAN relaxed the lowest candidates, and this is the lowest of those that ended soundly, or the simplest that ties with it."}, "in_the_perfect_crystal": [{"form": "in place of Al", "r²SCAN": {"site_without_the_guest": {"neighbours": "8 Ir at a mean 2.59 Å and 6 Al at a mean 2.99 Å", "Voronoi_volume_A3": 13.4}, "guest_to_neighbours_A": {"Ir": [2.65, 2.65, 2.65, 2.65, 2.65, 2.65, 2.65, 2.65], "Al": [3.03, 3.03, 3.03, 3.03, 3.03, 3.03]}, "guest_Voronoi_volume_A3": 14.2, "largest_move_of_the_host_A": 0.06, "guest_Bader_charge_e": 1.09}}], "at_the_boundary": [{"form": "in place of Al, on the plane (the roomiest site)", "such_places_per_nm2": 4.56, "r²SCAN": {"site_without_the_guest": {"neighbours": "8 Ir at a mean 2.65 Å and 6 Al at a mean 3.04 Å", "Voronoi_volume_A3": 14.3}, "guest_to_neighbours_A": {"Ir": [2.65, 2.67, 2.72, 2.72, 2.72, 2.72, 2.72, 2.73], "Al": [3.08, 3.08, 3.08, 3.08, 3.09, 3.09]}, "guest_Voronoi_volume_A3": 15.2, "largest_move_of_the_host_A": 0.09, "guest_Bader_charge_e": 1.0, "segregation_energy_eV": -1.01}}, {"form": "in place of Al, 1.3 Å from the plane", "such_places_per_nm2": 9.11, "r²SCAN": {"site_without_the_guest": {"neighbours": "7 Ir at a mean 2.60 Å and 6 Al at a mean 2.94 Å", "Voronoi_volume_A3": 13.9}, "guest_to_neighbours_A": {"Ir": [2.64, 2.66, 2.69, 2.69, 2.7, 2.7, 2.71], "Al": [2.69, 3.02, 3.02, 3.05, 3.06, 3.11]}, "guest_Voronoi_volume_A3": 15.0, "largest_move_of_the_host_A": 0.13, "guest_Bader_charge_e": 0.8, "segregation_energy_eV": -0.86}}, {"form": "in place of Al, 2.5 Å from the plane (the tightest site)", "such_places_per_nm2": 9.11, "r²SCAN": {"site_without_the_guest": {"neighbours": "8 Ir at a mean 2.60 Å and 6 Al at a mean 3.00 Å", "Voronoi_volume_A3": 13.5}, "guest_to_neighbours_A": {"Ir": [2.62, 2.62, 2.64, 2.66, 2.68, 2.68, 2.68, 2.71], "Al": [2.98, 2.98, 3.06, 3.06, 3.08, 3.09]}, "guest_Voronoi_volume_A3": 14.4, "largest_move_of_the_host_A": 0.1, "guest_Bader_charge_e": 1.06, "segregation_energy_eV": -0.41}}], "lowest_form": {"segregation_energy_eV": {"r²SCAN": -1.01, "PBEsol": -0.95, "RPBE": -0.94}, "agreement": "The methods agree on the sign. In r²SCAN, PBEsol and RPBE the boundary binds the guest. They span 0.07 eV, or 7% of the largest."}, "cohesion": {"method": "The cell is parted at a cut whose work is within 3% of the least that was found for the clean boundary, by 13 Å of vacuum, with a dipole correction, and relaxed. The change in the work of separation is the guest's energy on the faces less that in its lowest form at the boundary (Rice and Wang's measure), so a positive one strengthens it and a negative one embrittles it. This is ideal brittle parting, with no plasticity, and it matters only as far as the guest gathers there. r²SCAN relaxed 1 of the potential's forms on the faces.", "lab_check": "Too few measurements could be compared to pass or fail our changes to cohesion in conducting compounds. r²SCAN had the right sign for 0 of 2 guests that mechanical tests find to strengthen NiAl's boundaries, or for 2 of 2 with the guest left where the cut finds it. No other compound was checked.", "with_the_guest_in_its_lowest_form_on_or_just_under_either_face": {"form": "in place of Al, 0.4 Å beyond the outermost plane of a face that ends in Al and Ir", "r²SCAN": {"site_without_the_guest": {"neighbours": "5 Ir at a mean 2.58 Å and 3 Al at a mean 2.93 Å"}, "guest_off_that_site_A": 0.43, "guest_to_neighbours_A": {"Ir": [2.69, 2.7, 2.82, 2.83, 2.97], "Al": [3.05, 3.05, 3.38]}, "largest_move_of_the_host_A": 0.07, "guest_Bader_charge_e": 0.61, "change_in_work_function_eV": 0.04, "segregation_energy_eV": -3.29}, "change_in_work_of_separation_eV_per_guest": {"r²SCAN": -2.28, "PBEsol": -2.15, "RPBE": -2.15}, "at_this_coverage": {"r²SCAN": {"J_m2": -0.42, "percent_of_the_clean_work": -10.0}}, "agreement": "The methods agree on the sign. In r²SCAN, PBEsol and RPBE it lowers the work of separation of the boundary. They span 0.13 eV, or 6% of the largest."}, "with_the_guest_left_where_that_cut_finds_it": "the same form"}, "structure": {"about": "The lowest form at the boundary, relaxed in r²SCAN, in Å, from the guest outwards. The boundary is normal to z.", "cell": [[8.467, 5.185, 0.0], [-8.467, 5.185, 0.0], [0.0, 0.0, 24.784]], "atoms": "Sn 0.00 0.00 0.00; Ir -0.01 -2.65 0.00; Ir -0.01 2.67 0.00; Ir 0.00 -0.85 2.58; Ir 0.00 -0.86 -2.58; Ir 2.15 0.89 -1.42; Ir -2.15 0.89 1.42; Ir 2.15 0.89 1.42; Ir -2.15 0.89 -1.42; Al 2.14 -1.74 1.36; Al 2.14 -1.74 -1.36; Al -2.14 -1.74 1.36; Al -2.15 -1.74 -1.36; Al 0.00 1.78 -2.53; Al 0.00 1.78 2.53; Al 4.22 -0.01 0.00; Al -4.23 0.00 0.00; Al 0.00 -3.43 2.50; Al 0.00 -3.43 -2.51; Al 2.12 3.46 -1.34; Al 2.12 3.46 1.34; Al -2.12 3.46 -1.34; Al -2.12 3.46 1.34; Al -2.12 0.03 3.77; Al 2.12 0.03 3.77; Al 2.12 0.03 -3.77; Al -2.12 0.03 -3.77; Ir 4.21 -2.59 0.00; Ir -4.23 -2.59 0.00; Ir 4.24 -0.84 2.54; Ir -4.24 -0.84 2.54; Ir 4.24 -0.84 -2.54; Ir -4.24 -0.84 -2.54; Ir 0.00 4.35 -2.54; Ir 0.00 4.35 2.54; Ir -2.12 -2.56 3.79; Ir 2.12 -2.56 3.79; Ir 2.12 -2.56 -3.80; Ir -2.12 -2.56 -3.80; Ir 0.00 0.90 5.00; Ir 0.00 0.90 -5.00; Ir 2.12 2.63 3.80; Ir 2.12 2.63 -3.80; Ir -2.12 2.63 3.80; Ir -2.12 2.63 -3.80; Al 0.00 5.18 0.00; Al 4.24 1.77 -2.51; Al 4.24 1.77 2.51; Al -4.25 1.77 2.51; Al -4.25 1.77 -2.51; Al 0.00 -1.69 4.99; Al 0.00 -1.69 -5.00; Al 0.00 3.50 4.98; Al 0.00 3.50 -4.98; Ir 6.35 0.88 -1.38; Ir 6.35 0.88 1.37; Ir -6.35 0.88 1.37; Ir -6.35 0.88 -1.38; Ir 0.00 -4.28 4.99; Ir 0.00 -4.28 -4.99; Ir 4.23 0.90 4.99; Ir -4.24 0.90 4.99; Ir 4.23 0.90 -4.99; Ir -4.24 0.90 -4.99; Ir 2.12 -0.82 6.21; Ir -2.12 -0.82 6.21; Ir 2.12 -0.82 -6.21; Ir -2.12 -0.82 -6.21; Al 4.23 -1.69 4.98; Al -4.24 -1.69 4.98; Al 4.23 -1.69 -4.98; Al -4.24 -1.69 -4.98; Al 2.12 1.77 6.21; Al -2.12 1.77 6.21; Al 2.12 1.77 -6.21; Al -2.12 1.77 -6.21; Al 6.35 0.03 3.76; Al 6.35 0.03 -3.76; Al -6.35 0.03 3.76; Al -6.35 0.03 -3.76; Al 2.12 -3.41 6.21; Al -2.12 -3.41 6.21; Al 2.12 -3.42 -6.21; Al -2.12 -3.42 -6.21; Al 0.00 0.04 7.44; Al 0.00 0.04 -7.44; Ir 0.00 -2.55 7.43; Ir 0.00 -2.55 -7.43; Ir 0.00 2.64 7.42; Ir 0.00 2.64 -7.43; Al 4.23 0.04 7.43; Al -4.24 0.04 7.43; Al 4.23 0.04 -7.44; Al -4.24 0.04 -7.44; Ir 4.23 -2.54 7.42; Ir 4.23 -2.55 -7.43; Ir 6.35 -0.82 6.21; Ir -4.24 -2.54 7.42; Ir 6.35 -0.82 -6.21; Ir -6.35 -0.82 6.21; Ir -4.24 -2.55 -7.43; Ir -6.35 -0.82 -6.21; Ir 2.12 0.91 8.62; Ir -2.12 0.91 8.62; Ir 2.11 0.91 -8.62; Ir -2.12 0.91 -8.62; Al 0.00 -5.14 7.43; Al 0.00 -5.14 -7.44; Al 2.12 -1.67 8.65; Al -2.12 -1.67 8.65; Al 2.11 -1.67 -8.66; Al -2.12 -1.67 -8.66; Al 2.11 3.51 8.65; Al -2.12 3.51 8.65; Al 2.11 3.51 -8.65; Al -2.12 3.51 -8.65; Ir 0.00 -0.80 9.87; Ir 0.00 -0.80 -9.88; Al 0.00 1.78 9.90; Al 0.00 1.78 -9.90; Al 0.00 -3.41 9.90; Al 0.00 -3.41 -9.91; Ir 6.35 0.91 8.62; Ir 6.35 0.91 -8.62; Ir -6.35 0.91 8.62; Ir -6.35 0.91 -8.62; Ir 4.23 -0.80 9.87; Ir -4.24 -0.80 9.87; Ir 4.23 -0.80 -9.88; Ir -4.24 -0.80 -9.88; Ir 0.00 4.38 9.87; Ir 0.00 4.38 -9.88; Al 4.23 1.78 9.90; Al -4.24 1.78 9.90; Al 4.23 1.78 -9.90; Al -4.24 1.78 -9.90; Al 2.11 0.08 11.06; Al -2.12 0.08 11.06; Al 2.11 0.08 -11.06; Al -2.12 0.08 -11.06; Ir 2.11 -2.53 11.02; Ir -2.12 -2.53 11.02; Ir 2.11 -2.53 -11.03; Ir -2.12 -2.53 -11.03; Ir 2.11 2.66 11.02; Ir -2.12 2.66 11.02; Ir 2.11 2.66 -11.03; Ir -2.12 2.66 -11.03; Ir 0.00 0.96 12.39; Al 0.00 -1.63 12.39; Al 6.35 0.08 11.06; Al -6.35 0.08 11.06; Al 6.35 0.08 -11.06; Al -6.35 0.08 -11.06; Al 0.00 3.55 12.39; Ir 0.00 -4.23 12.39; Ir 4.23 0.96 12.39; Ir -4.24 0.96 12.39; Al 4.23 -1.63 12.39; Al -4.24 -1.63 12.39"}, "run_times": ["relaxations with the learned potential PET-MAD, which propose the guest's sites, 3 runs (128 to 160 atoms): 55 to 146 s each on 16 vCPUs (AMD EPYC, Intel Xeon).", "r²SCAN relaxation, 7 runs (128 to 160 atoms): 139 to 540 s each on 8 vCPUs (AMD EPYC, Intel Xeon).", "r²SCAN single point, with a search for lower electronic states, in the DFT code (128 atoms): 34 s on one H200.", "r²SCAN single point, with a search for lower electronic states, in the DFT code, 4 runs (128 to 160 atoms): 299 to 841 s each on 16 vCPUs (AMD EPYC, Intel Xeon).", "PBEsol stresses of the perfect crystal, for its lattice, in the DFT code (2 atoms): 8 s on 16 vCPUs (AMD EPYC).", "PBEsol single point, with a search for lower electronic states, in the DFT code, 2 runs (128 to 160 atoms): 90 to 290 s each on 16 vCPUs (AMD EPYC 9755, Intel Xeon 6975P-C).", "PBEsol single point, with a search for lower electronic states, in the DFT code, 3 runs (128 to 160 atoms): 16 to 24 s each on one H200.", "RPBE stresses of the perfect crystal, for its lattice, in the DFT code (2 atoms): 8 s on 16 vCPUs (AMD EPYC).", "RPBE single point, with a search for lower electronic states, in the DFT code, 2 runs (128 to 160 atoms): 109 to 373 s each on 16 vCPUs (AMD EPYC 9755, Intel Xeon 6975P-C).", "RPBE single point, with a search for lower electronic states, in the DFT code, 3 runs (128 to 160 atoms): 19 to 29 s each on one H200.", "r²SCAN single point, with a search for lower electronic states, in the DFT code, 3 runs (160 atoms): 49 to 74 s each on one H100.", "r²SCAN relaxation (160 atoms): 16 s on one H200.", "r²SCAN relaxation (160 atoms): 431 s on 16 vCPUs (AMD EPYC 9755).", "r²SCAN relaxation (160 atoms): 17 s on one H100.", "PBEsol single point, with a search for lower electronic states, in the DFT code (160 atoms): 23 s on one H100.", "RPBE single point, with a search for lower electronic states, in the DFT code (160 atoms): 56 s on one H100."]}